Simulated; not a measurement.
{"formula": "BiTeI", "space_group": "P3m1", "property": "Pockels effect", "method": {"name": "r²SCAN perturbation theory for χ⁽²⁾, the Raman tensors and the Born charges, and r²SCAN+rVV10 finite displacements for the vibrations at Γ, in a clamped cell at 0 K and at low optical frequency", "program": "The DFT code, with our own scripts for combining those by Veithen, Gonze and Ghosez's formula", "known_error": "In our tests on three crystals whose gaps in r²SCAN are under 1.5 eV, CdSe's r was 0.9 times the measured one, GaAs's 1.4 times, and CuCl's had the wrong sign."}, "notes": ["r is in Voigt's notation, with x along a and z along c. Symmetry gives the entries that aren't listed, and all change sign in the inverted crystal.", "Each largest value is over all polarisations of the light and directions of the field. The field's sense, which isn't given, is the one that makes r positive, and its parts' signs follow that.", "A field E changes the refractive index n by −n³rE/2.", "If spin–orbit coupling, which this response leaves out, makes the real gap narrower than r²SCAN's is without it, the electrons' response is probably larger, and if it closes or inverts the gap these values don't hold.", "Where a cation has a lone pair, as Pb, Bi and Sn can, r²SCAN can greatly overstate the polar distortion, as it did in PbTiO₃ and Sn₂P₂S₆.", "The tests that give the known error had no compound of Bi.", "The remaining notes are on the crystal's structure and ground state.", "The ground state's two gaps alone don't show whether spin–orbit coupling has inverted the bands.", "Without spin–orbit coupling, the gap in r²SCAN+rVV10 of a compound of Pb, Bi or Po can be far wider than the real one, as it is in PbTe and Bi₂Te₃.", "With spin–orbit coupling a gap in r²SCAN+rVV10 is usually too narrow, unless the bands are inverted, so it needn't be nearer the real one than the gap without."], "structure": {"cell": {"a": 4.357, "c": 7.012}, "sites": [["Bi", "1a", 0, 0, 0], ["Te", "1b", "1/3", "2/3", 0.2426], ["I", "1c", "2/3", "1/3", 0.7005]], "relaxed_in": "r²SCAN+rVV10", "starting_structure": "a calculated one from the Materials Project"}, "values": {"largest_r_pm_per_V": 12.4, "largest_n3r_pm_per_V": 415, "largest_n3r_over_the_permittivity_along_the_field_pm_per_V": 15.9, "of_the_largest_r": {"light_polarised": "at θ = 53° from z and φ = −30° from x", "field": "at θ = 81° from z and φ = 150° from x", "electrons_part_pm_per_V": 3.0, "ions_part_pm_per_V": 9.42, "clamped_permittivity_along_the_field": 33.7, "vibrations_that_give_most": [{"frequency_cm-1": 109, "part_pm_per_V": 4.99, "kinetic_energy": "72% on Te and 21% on Bi"}, {"frequency_cm-1": 61, "part_pm_per_V": 4.03, "kinetic_energy": "66% on I and 34% on Bi"}]}, "of_the_largest_n3r": {"light_polarised": "at θ = 66° from z and φ = −30° from x", "field": "at θ = 87° from z and φ = 150° from x", "refractive_index": 3.298, "r_pm_per_V": 11.6, "electrons_part_pm_per_V": 2.87, "ions_part_pm_per_V": 8.69, "vibrations_that_give_most": [{"frequency_cm-1": 109, "part_pm_per_V": 4.62, "kinetic_energy": "72% on Te and 21% on Bi"}, {"frequency_cm-1": 61, "part_pm_per_V": 3.99, "kinetic_energy": "66% on I and 34% on Bi"}]}, "of_the_largest_n3r_over_the_permittivity": {"light_polarised": "at θ = 51° from z and φ = −30° from x", "field": "at θ = 24° from z and φ = 150° from x", "refractive_index": 3.104, "r_pm_per_V": 6.92, "electrons_part_pm_per_V": 0.61, "ions_part_pm_per_V": 6.31, "clamped_permittivity_along_the_field": 13.0, "vibrations_that_give_most": [{"frequency_cm-1": 101, "part_pm_per_V": 2.97, "kinetic_energy": "71% on I and 20% on Te"}, {"frequency_cm-1": 109, "part_pm_per_V": 2.09, "kinetic_energy": "72% on Te and 21% on Bi"}]}, "r_pm_per_V": {"r51": 8.83, "r33": -6.07, "r22": 5.94, "r13": 0.56}, "electrons_parts_pm_per_V": {"r51": 2.35, "r33": -0.28, "r22": 1.41, "r13": 1.43}, "ions_parts_pm_per_V": {"r51": 6.49, "r33": -5.79, "r22": 4.53, "r13": -0.87}, "refractive_indices_for_light_polarised": {"across c": 3.471, "along c": 2.709}}, "ground_state": {"method": "r²SCAN+rVV10", "program": "dft", "energy_above_hull_meV_per_atom": 0, "magnetic_order": "none"}, "notes_on_the_results": {"notes": ["The electrons' response keeps r²SCAN's own gap, which is about 1.5 eV on its k-mesh, though a mesh can miss the band edges. The cell is clamped, as above its acoustic resonances, so the part that a piezoelectric strain adds is left out."]}, "run_times": {"this_property": ["r²SCAN DFPT Raman tensors and χ⁽²⁾ with their ground state (3 atoms, 144 k-points, 847-point k-mesh for the density and further k-points of its own for the field's response): 78 s on 16 vCPUs (AMD EPYC).", "r²SCAN+rVV10 finite-difference Γ-point phonons with their ground state (3 atoms, 144 k-points): 51 s on 4 vCPUs (Intel Xeon Platinum 8259CL).", "r²SCAN DFPT permittivity and Born charges with their ground state (3 atoms, 144 k-points, 486-point k-mesh for the density and further k-points of its own for the field's response): 49 s on 4 vCPUs (AMD EPYC).", "Together these used 27 vCPU-minutes."]}}